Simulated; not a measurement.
{"formula": "La2GaN3", "space_group": "C2/c", "property": "point defect", "of": {"defect": "N vacancy", "site": ["N", "4e", 0, 0.5982, 0.25]}, "method": {"name": "DD-RSH-CAM supercell at one k-point, with the atoms held where r²SCAN left them after a search in PBEsol, and corrected for its size", "program": "VASP 6.6.1, with our DFT code for the band gap and the permittivities, and pydefect 0.10.1 for the correction", "known_error": "Seven anion vacancies' levels were 0.2 eV from measured ones on average."}, "notes": ["The remaining notes are on the crystal's structure and ground state.", "The gap in r²SCAN is typically 20 to 30% too narrow, by our tests."], "caution": "Some of these results are doubtful; see the notes after them.", "values": {"host_band_gap_eV": 2.72, "stable_charges": [3, 1, 0], "further_charges_may_be_stable": true, "transition_levels": [{"charges": "+3/+1", "above_valence_band_eV": 1.05, "below_conduction_band_eV": 1.66}, {"charges": "+1/0", "above_valence_band_eV": 2.42, "below_conduction_band_eV": 0.3}]}, "structure": {"cell": {"a": 5.714, "b": 10.932, "c": 11.993, "beta": 93.48}, "sites": [["La", "8f", 0.2391, 0.1053, 0.4252], ["La", "8f", 0.2395, 0.2068, 0.8491], ["Ga", "8f", 0.2308, 0.4985, 0.3372], ["N", "4e", 0, 0.5982, 0.25], ["N", "4e", 0, 0.9926, 0.25], ["N", "8f", 0.1741, 0.3229, 0.3703], ["N", "8f", 0.2176, 0.1005, 0.0286]], "relaxed_in": "r²SCAN", "starting_structure": "a calculated one from the Materials Project"}, "ground_state": {"method": "r²SCAN", "program": "our DFT code", "energy_above_hull_meV_per_atom": 0, "magnetic_order": "none"}, "notes_on_the_results": {"notes": ["Charges from +3 to −1 were calculated, in a supercell of 72 atoms whose images lie 10.2 Å apart. There, at one mean-value k-point, away from Γ, VASP relaxed 14 defect structures with PBEsol, and then, with r²SCAN, the best at each charge that the defect held. A relaxation stops, often at its first step in the second functional, once it is predicted to gain under 4 meV more in the first or 8 meV in the second, and that gain is counted. One that runs out of steps may have up to 50 meV left. The size correction (after Kumagai and Oba) uses a static permittivity of 35 to 42 by axis. Of three sites it is on the one that is lowest at a charge of +3, by 0.02 and 0.04 eV in PBEsol. Its other charges were started only there, and on another site its levels may differ. Of the four sites that N has, only three were calculated.", "VASP then ran DD-RSH-CAM on five of the defect's structures and on the perfect cell, with the atoms held. Those are the states that were stable in r²SCAN or might become so, and the hybrid hasn't tested any other charge. The valence-band top is the perfect cell's highest level, moved by r²SCAN's step from its k-point to the true top, and the gap of 2.7 eV is DD-RSH-CAM's by our DFT code. DD-RSH-CAM's share of exact exchange falls from 100% at short range to 13% at long range, which is the inverse of the crystal's electronic permittivity, and is half way between at 0.3 Å.", "A charge of −1 isn't counted, since its last carriers may belong to the host, and stay near the defect only in so small a cell. But it may be a real state of the defect.", "As the Fermi level rises through the gap, the defect's charge seems to go from +3 to +1, then 0, then −1. (+3/+1) lies 1.05 eV above the valence-band top and 1.66 eV below the conduction-band bottom. It takes more than one electron at once (negative U), and there the charge +2 lies 0.13 eV higher. (+1/0) lies 2.42 eV above the valence-band top and 0.30 eV below the conduction-band bottom. (0/−1) isn't settled, and came out 2.67 eV above the valence-band top and 0.05 eV below the conduction-band bottom.", "Counting from the valence-band top, the study from r²SCAN's energies, in HSE06's gap of 2.6 eV, has (+3/+1) at 0.89 eV; (+1/0) at 2.30 eV. That puts (+3/+1) 1.74 eV and (+1/0) 0.33 eV below HSE06's conduction-band bottom.", "At a charge of +3, its 2 nearest Ga (at first 1.96 Å away) move about 0.3 Å outwards. At a charge of +1, its 2 nearest Ga (at first 1.96 Å away) move about 0.1 Å inwards. At a charge of 0, with one unpaired electron and 54% of the atoms' spin on four La, its 2 nearest Ga (at first 1.96 Å away) move about 0.15 Å inwards. At a charge of −1, its 2 nearest Ga (at first 1.96 Å away) move about 0.15 Å inwards.", "Much of the conduction-band bottom lies on La, whose 4f levels r²SCAN misplaces, so the defect's levels are less sure than usual."]}, "run_times": {"this_property": ["Our DFT code, r²SCAN DFPT permittivity and Born charges with their ground state (24 atoms, 48 k-points, further k-points of its own for the field's response): 40 s on 16 vCPUs (AMD EPYC).", "Our DFT code, RPA@r²SCAN dielectric matrix at one q-point with its ground state (24 atoms, 3 k-points, 1,560 empty bands, 150 eV screening cutoff): 63 s on 16 vCPUs (AMD EPYC).", "Our DFT code, DD-RSH-CAM single point (24 atoms, 30 k-points): 2.9 min on 16 vCPUs (AMD EPYC).", "Our DFT code, DD-RSH-CAM's screened stand-in single point with band energies (24 atoms, 30 k-points, bands at 3 k-points): 5.6 min on 16 vCPUs (AMD EPYC).", "Our DFT code, r²SCAN single point (24 atoms, 30 k-points): 16 s on 4 vCPUs (AMD EPYC).", "Our DFT code, HSE06 single point with band energies (24 atoms, 30 k-points, bands at 3 k-points): 4.5 min on 16 vCPUs (AMD EPYC).", "Our DFT code, r²SCAN single point with band energies (24 atoms, 75 k-points, bands at 4 k-points): 12 s on 16 vCPUs (AMD EPYC).", "Our DFT code, r²SCAN DFPT Γ-point phonons, permittivity and Born charges with their ground state (24 atoms, 48 k-points, further k-points of its own for the field's response): 1.7 min on 16 vCPUs (AMD EPYC).", "pydefect, finite-size charge corrections, 20 runs: 2 to 3 s each on 4 vCPUs, summing to 48 s.", "Its runs, timed or not, include those on the perfect crystal, and the semilocal search for the defect's structures."]}}